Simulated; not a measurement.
{"formula": "ZnTi(SO4)3", "space_group": "R3c", "property": "spin–orbit splittings at the band edges", "method": {"name": "r²SCAN with spin–orbit coupling", "program": "dft", "known_error": "In our tests on 11 semiconductors with no atom heavier than tellurium, r²SCAN's split-off energies were typically 5% under the measured ones (in Carrier and Wei, arXiv:cond-mat/0403409), while its gaps are usually too narrow, and its spin splittings have had only one test against measurement (Sakano et al., arXiv:1205.3005)."}, "notes": ["The bands, and so the gap, were made self-consistent with spin–orbit coupling, with no atom moved.", "Coordinates of k are in the reciprocal axes of the conventional cell.", "The remaining notes are on the crystal's structure and ground state.", "The gap in r²SCAN is typically 20 to 30% too narrow, by our tests."], "caution": "The crystal's structure or ground state is in some doubt; see the notes after the results.", "structure": {"cell": {"a": 8.233, "c": 23.544}, "sites": [["Zn", "6a", 0, 0, 0.0058], ["Ti", "6a", 0, 0, 0.2018], ["S", "18b", -0.0035, 0.2861, 0.1033], ["O", "18b", 0.0785, 0.2272, 0.0591], ["O", "18b", 0.0653, 0.2146, 0.7492], ["O", "18b", 0.1208, 0.4772, 0.1209], ["O", "18b", 0.1785, 0.4498, 0.8199]], "relaxed_in": "r²SCAN", "starting_structure": "a calculated one from the Materials Project"}, "values": {"r²SCAN_gap_without_the_coupling_eV": 2.86, "r²SCAN_gap_with_the_coupling_eV": 2.86, "valence_top_at": "near k = (0.42, 0, 0.42)", "conduction_bottom_at": "zone-boundary point k = (0, 0.5, 1)", "valence_spin_splitting_meV": 5, "valence_spin_splitting_coefficient_α_eV_Å": 0.07, "conduction_spin_splitting_meV": 0, "conduction_spin_splitting_coefficient_α_eV_Å": "under 0.05"}, "ground_state": {"method": "r²SCAN", "program": "dft", "energy_above_hull_meV_per_atom": 0, "magnetic_order": "none"}, "notes_on_the_results": {"notes": ["Without the coupling, neither edge is a threefold level that lies clear of the other bands, so no split-off energy is given.", "Spins at the valence edge: the band's two branches lie 5.2 meV apart. The edge lies 0.077 Å⁻¹ from the zone-boundary point k = (0.5, 0, 0.5), where time reversal makes them meet, and 2.6 meV higher than the band there. Near that point they part by 2αk, with a linear coefficient α of 0.07 eV Å roughly along [3 1 1] and next to nothing across it. The spins keep mostly to one axis, along [0 1 0]. Their component along it makes up 100% of their squared length, with each direction of k weighted by its splitting squared. The points that are equivalent to it, or nearly, have other axes, and over them all the share is 50%. Rashba's pattern makes up 50% of the spins' squared length, with the same weights.", "Spins at the conduction edge: the band's two branches lie within 1 meV of each other. Near the zone-boundary point k = (0, 0.5, 1) they have no splitting that is linear in k, or one with a coefficient under 0.05 eV Å.", "The remaining notes are on the crystal's structure and ground state.", "The crystal's relaxation moved far from the starting structure."]}, "run_times": {"this_property": ["r²SCAN+SOC single point with band energies (34 atoms, 25 k-points, with a search for the band edges over many further k-points): 85 s on 16 vCPUs (AMD EPYC)."]}}